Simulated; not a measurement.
{"material": "amorphous Si₆₈Y₁₈P₁₄ oxide", "family": "silicate glasses and oxynitrides", "design": {"base": "Si", "second": "P", "second_percent": 14, "third": "Y", "third_percent": 18, "fourth": null, "fourth_percent": 0, "nitrogen": 0}, "nominal_atomic_percent": {"O": 66.44, "P": 4.7, "Si": 22.82, "Y": 6.04}, "method": "One cell of this glass, which learned potentials quenched from the melt and DFT then relaxed. One cell's values scatter about the glass's. Springs kept the hot anions from pairing. So fast a quench leaves more disorder than a real glass has, and the composition may really crystallise or unmix. VASP then calculated the cells in r²SCAN+rVV10 at one k-point, without spin. A cell counts as relaxed if no force is over 0.15 eV/Å. A learned potential proposes how the ions follow a strain or a field, and directions in which it slides are pinned. That can leave one cell's modulus a fifth too high. The moduli are Voigt's averages, an upper bound. Neighbours are counted within 1.32 times the cation's usual distance to its three nearest anions, and their means are over the cations. The mean bond length averages each kind of bond's median. The formation energy is from the elements' crystals and molecules, whose runs had their own cutoff and k-meshes, with no correction. The electrons' responses are plain r²SCAN's. The spectrum is of independent electrons on a finer mesh, with the empty bands raised by HSE06's shift. Tauc's line is fitted where α is 30,000 to 200,000 per cm, and no gap is given where it ends well below the cells' lowest transitions. The index is at 633 nm, from ε∞ in a finite field, with that spectrum's dispersion.", "check_against_measurements": {"summary": "Against measurements on dense films and bulk glasses of oxides and oxynitrides, this method's mean error, and its root-mean-square error in a change, were: density 1% low and 5% (45 cases); Young's modulus 18% low and 21% (29 cases); index 1% high and 3% (34 cases); dielectric constant κ 3% low and 37% (76 cases); Tauc gap 13% low and 23% (31 cases, and 1 with no value). Over amorphous materials of all sorts, they were 1% high and 2% for 50 bond lengths, and 1% high and 13% for 53 coordination numbers. No formation energy or thermal conductivity was compared.", "properties": {"density": {"bar": "met", "least_change_taken_as_resolved": "12%"}, "Young's modulus": {"bar": "missed, with an error in a change of 21% (23% among films), against a bar of 11% and 64% for predicting no change", "least_change_taken_as_resolved": "26%"}, "refractive index": {"bar": "missed, with an error in a change of 4.1% among films, against a bar of 3.5% and 19% for predicting no change", "least_change_taken_as_resolved": "7%"}, "dielectric constant κ": {"bar": "missed, with an error in a change of 37% (45% among films), against a bar of 15% and 90% for predicting no change", "least_change_taken_as_resolved": "57%"}, "Tauc gap": {"bar": "missed, with an error in a change of 23%, against a bar of 9% and 39% for predicting no change", "least_change_taken_as_resolved": "26%"}, "mean bond length": {"bar": "missed, with an error in a change of 2.7% among films, against a bar of 2% and 22% for predicting no change", "least_change_taken_as_resolved": "4%"}, "mean coordination number": {"bar": "missed, with an error in a change of 13% (15% among films), against a bar of 10% and 69% for predicting no change", "least_change_taken_as_resolved": "17%"}}}, "atoms_in_the_cell": {"O": 65, "P": 4, "Si": 23, "Y": 6}, "density_g_per_cm3": 2.846, "youngs_modulus_gpa": 68.493, "mean_coordination": 4.364, "mean_bond_length_angstrom": 1.781, "formation_energy_ev_per_atom": -3.027, "static_dielectric_constant": 5.857, "refractive_index": 1.571, "tauc_gap_ev": 7.093, "bulk_modulus_gpa": 52.067, "shear_modulus_gpa": 26.739, "electronic_dielectric_constant": 2.437, "hse06_gap_between_levels_at_gamma_ev": 6.29, "failures": [], "structure_from_the_learned_potential": {"cubic_cell_side_angstrom": 11.104, "positions_angstrom": {"O": [[8.766, 6.202, 8.14], [5.083, 0.043, 0.041], [5.493, 8.575, 7.291], [7.598, 8.504, 2.996], [9.898, 2.727, 1.03], [0.597, 10.719, 8.581], [3.531, 8.06, 5.776], [1.006, 1.077, 10.673], [10.704, 4.072, 3.005], [8.89, 4.315, 10.044], [10.488, 1.678, 5.739], [3.932, 6.429, 3.878], [3.02, 8.601, 8.239], [3.683, 7.953, 10.673], [4.915, 1.748, 8.955], [1.251, 8.882, 10.109], [1.183, 9.458, 3.204], [3.858, 10.573, 6.556], [7.102, 9.475, 0.689], [10.704, 1.291, 3.135], [6.01, 0.203, 2.364], [3.059, 0.055, 9.392], [5.583, 10.384, 8.812], [3.356, 2.137, 0.195], [3.372, 6.14, 1.403], [6.702, 4.104, 5.921], [2.378, 11.079, 1.506], [5.923, 1.392, 4.635], [4.867, 5.851, 6.276], [6.336, 7.996, 9.593], [10.224, 10.306, 4.632], [4.814, 3.817, 7.637], [3.464, 10.542, 3.913], [11.041, 4.922, 8.507], [9.195, 1.399, 8.729], [4.261, 3.738, 5.213], [5.64, 7.416, 1.417], [10.445, 6.667, 10.407], [3.949, 1.952, 3.107], [7.797, 9.332, 8.179], [0.436, 8.095, 5.371], [0.657, 4.701, 0.037], [8.479, 7.842, 5.379], [6.108, 2.86, 2.194], [10.053, 9.836, 10.295], [5.948, 7.76, 4.728], [10.903, 5.133, 5.495], [7.046, 10.111, 5.159], [9.184, 3.574, 7.421], [8.424, 1.019, 4.202], [2.851, 1.65, 5.318], [1.358, 2.435, 1.813], [1.477, 10.53, 5.6], [1.63, 3.599, 4.691], [3.232, 4.145, 2.93], [1.896, 6.452, 9.392], [5.311, 3.967, 10.094], [10.59, 8.46, 8.301], [8.199, 7.043, 0.813], [7.598, 0.855, 0.245], [7.009, 2.957, 8.546], [1.358, 5.935, 3.343], [3.425, 8.727, 2.038], [1.563, 2.045, 8.208], [7.573, 1.254, 6.649]], "P": [[5.537, 3.149, 8.87], [0.04, 9.456, 9.291], [6.359, 9.046, 8.511], [5.29, 4.349, 6.176]], "Si": [[2.093, 1.402, 0.81], [5.571, 1.614, 3.062], [9.337, 4.769, 8.588], [10.917, 2.603, 2.249], [0.543, 9.516, 4.718], [4.627, 0.297, 9.646], [2.5, 7.934, 9.592], [9.991, 0.798, 4.508], [6.505, 10.993, 0.848], [3.175, 2.916, 4.247], [8.266, 2.204, 7.741], [2.607, 9.975, 2.656], [4.622, 7.047, 5.168], [7.224, 0.613, 5.194], [0.546, 5.688, 9.902], [4.082, 7.619, 1.094], [3.938, 9.021, 6.994], [7.152, 8.061, 1.518], [2.899, 5.72, 2.916], [1.627, 0.794, 9.15], [2.934, 0.046, 5.328], [7.334, 8.594, 4.603], [0.571, 4.758, 4.156]], "Y": [[8.64, 7.843, 9.759], [10.054, 7.075, 6.421], [9.691, 5.059, 0.752], [0.417, 3.133, 6.762], [9.562, 1.025, 10.72], [4.491, 3.656, 1.082]]}}, "structure_relaxed_by_dft": {"cubic_cell_side_angstrom": 11.099, "positions_angstrom": {"O": [[8.739, 6.208, 8.18], [5.053, 11.052, 0.015], [5.466, 8.525, 7.306], [7.616, 8.514, 3.0], [9.866, 2.707, 1.103], [0.594, 10.716, 8.553], [3.524, 7.986, 5.771], [1.002, 1.071, 10.649], [10.752, 4.114, 3.001], [8.891, 4.276, 10.066], [10.418, 1.676, 5.84], [4.024, 6.379, 3.848], [2.98, 8.583, 8.218], [3.67, 7.975, 10.663], [4.933, 1.734, 8.949], [1.232, 8.901, 10.11], [1.138, 9.472, 3.208], [3.865, 10.525, 6.527], [7.158, 9.49, 0.684], [10.782, 1.365, 3.256], [6.013, 0.21, 2.325], [3.053, 0.05, 9.339], [5.588, 10.38, 8.762], [3.369, 2.107, 0.172], [3.389, 6.133, 1.389], [6.718, 4.027, 5.871], [2.354, 11.058, 1.488], [5.91, 1.385, 4.61], [4.939, 5.818, 6.252], [6.319, 8.017, 9.61], [10.199, 10.327, 4.659], [4.849, 3.784, 7.605], [3.448, 10.517, 3.897], [11.018, 4.927, 8.526], [9.237, 1.418, 8.705], [4.266, 3.732, 5.196], [5.629, 7.48, 1.423], [10.422, 6.659, 10.431], [3.929, 1.929, 3.086], [7.782, 9.294, 8.145], [0.419, 8.103, 5.387], [0.639, 4.683, 0.062], [8.482, 7.843, 5.391], [6.08, 2.868, 2.175], [10.031, 9.868, 10.27], [5.95, 7.793, 4.734], [10.924, 5.151, 5.514], [7.06, 10.124, 5.152], [9.165, 3.605, 7.419], [8.425, 1.058, 4.193], [2.872, 1.635, 5.313], [1.361, 2.432, 1.787], [1.471, 10.534, 5.601], [1.637, 3.591, 4.7], [3.223, 4.126, 2.917], [1.876, 6.456, 9.418], [5.314, 3.957, 10.063], [10.586, 8.457, 8.312], [8.173, 7.03, 0.812], [7.531, 0.883, 0.147], [7.024, 2.941, 8.544], [1.42, 5.967, 3.393], [3.361, 8.691, 2.046], [1.566, 2.067, 8.199], [7.56, 1.252, 6.646]], "P": [[5.553, 3.129, 8.851], [0.03, 9.474, 9.283], [6.347, 9.031, 8.497], [5.318, 4.308, 6.144]], "Si": [[2.093, 1.389, 0.792], [5.552, 1.608, 3.037], [9.314, 4.77, 8.612], [10.938, 2.621, 2.284], [0.518, 9.527, 4.73], [4.621, 0.276, 9.614], [2.478, 7.946, 9.594], [9.983, 0.83, 4.56], [6.491, 10.986, 0.805], [3.175, 2.903, 4.239], [8.281, 2.205, 7.717], [2.571, 9.961, 2.648], [4.657, 7.018, 5.157], [7.221, 0.632, 5.18], [0.531, 5.681, 9.926], [4.07, 7.63, 1.088], [3.916, 8.975, 6.977], [7.157, 8.079, 1.523], [2.939, 5.71, 2.912], [1.622, 0.799, 9.123], [2.939, 0.032, 5.318], [7.346, 8.608, 4.607], [0.607, 4.783, 4.174]], "Y": [[8.629, 7.857, 9.778], [10.052, 7.077, 6.453], [9.661, 5.052, 0.786], [0.39, 3.157, 6.791], [9.53, 1.067, 10.719], [4.48, 3.659, 1.041]]}}, "run_times": ["melt and quench on the learned potential PET-MAD-S 1.6 (with VASP's single points, to correct its pressure), 6 runs (98 to 104 atoms): 5,032 to 8,193 s each on 4 vCPUs (AMD EPYC).", "r²SCAN+rVV10 relaxation in VASP, 6 runs (98 to 104 atoms): 271 to 1,129 s each on 16 vCPUs (AMD EPYC, Intel Xeon).", "r²SCAN response to a field in VASP, 4 runs (98 to 104 atoms): 1,526 to 1,759 s each on 16 vCPUs (AMD EPYC).", "r²SCAN response to a field in VASP (again, by damped steps, as the Born charges had missed their sum rule) (98 atoms): 3,265 s on 16 vCPUs (AMD EPYC).", "r²SCAN+rVV10 force constants in VASP, 4 runs (98 to 104 atoms): 589 to 702 s each on 16 vCPUs (AMD EPYC).", "r²SCAN+rVV10 elastic constants in VASP, 6 runs (98 to 104 atoms): 838 to 2,369 s each on 16 vCPUs (AMD EPYC, Intel Xeon).", "HSE06 levels in VASP, 4 runs (98 to 104 atoms): 183 to 256 s each on 16 vCPUs (AMD EPYC).", "r²SCAN optical spectrum in VASP, 4 runs (98 to 104 atoms): 478 to 781 s each on 16 vCPUs (AMD EPYC, Intel Xeon)."]}